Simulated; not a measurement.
{"formula": "Tl5FeCl8", "space_group": "F-43m", "property": "Bader charges", "method": {"name": "r²SCAN+U+rVV10 (U = 2.5 eV on Fe), with Bader's analysis of the density", "program": "our DFT code", "known_error": "In our tests on over 100 crystals, our DFT code's and VASP's mean charges of an element differed by 0.01 e in the median, and by about 0.3 e at most, in perchlorates, where our DFT code's match a calculation with all the electrons."}, "notes": ["Sites are numbered by element in the order of the structure's list, and are given only where an element's atoms differ by 0.05 e or more.", "A Bader charge is not an oxidation state: in a salt it's usually smaller, and in an alloy it also counts how the atoms share the space.", "Our own script averages the atoms' charges, and gives any maximum of the density on a bond between two like atoms of a non-metal or metalloid to those atoms.", "The values leave out spin–orbit coupling.", "The remaining notes are on the crystal's structure and ground state.", "In our tests on five chlorides and bromides, the gap in r²SCAN with a U was up to 1.5 eV too narrow.", "r²SCAN+U+rVV10 can choose the wrong magnetic order, or give one to a crystal that really has none."], "structure": {"cell": {"a": 12.46}, "sites": [["Tl", "4a", 0, 0, 0], ["Tl", "16e", 0.6225, 0.6225, 0.6225], ["Fe", "4c", 0.25, 0.25, 0.25], ["Cl", "16e", 0.3523, 0.3523, 0.3523], ["Cl", "16e", 0.8595, 0.8595, 0.8595]], "relaxed_in": "r²SCAN+U+rVV10 (U = 2.5 eV on Fe)", "starting_structure": "a calculated one from the Alexandria database"}, "values": {"mean_charges_e": {"Tl": 0.73, "Fe": 1.61, "Cl": -0.66}, "charges_of_unlike_sites_e": {"Cl1": -0.63, "Cl2": -0.69}, "mean_basin_volumes_Å3": {"Tl": 33.7, "Fe": 11.3, "Cl": 35.2}}, "ground_state": {"method": "r²SCAN+U+rVV10", "program": "our DFT code", "energy_above_hull_meV_per_atom": 87, "magnetic_order": "antiferromagnetic"}, "notes_on_the_results": {"notes": ["The basins leave out 5% of the cell, where the density is under 0.001 electrons per bohr³.", "The remaining notes are on the crystal's structure and ground state.", "The spins lie 8.8 Å or more apart and hardly couple, so they would be paramagnetic at all but the lowest temperatures."]}, "run_times": {"this_property": ["Our DFT code, r²SCAN+U+rVV10 single point with Bader charges (28 atoms, 54 k-points, spin-polarised): 70 s on 16 vCPUs (Intel Xeon)."]}}